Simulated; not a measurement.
{"series": "A molecule breaks one of a surface atom's bonds (the etchant: H₂O; the proton's relay: none; the surface: Si(100)-(2×1), with one NH₂ and one H on each dimer, and every NH₂ on the same side of the row; the site: 1; the atom's end groups: (NH₂); the atom's bonds to the solid: 3; the kind of bond: one to the solid)", "what_changes": "the bond", "about": "These values are gathered from the members' own records, and the series may have further members that aren't given here. A pair of members is compared in the methods that have both. The methods disagree on it if two put it in opposite orders, each by more than any stated margin, and it's otherwise too close to tell if one is within that margin. Signs are counted likewise. A percentage is null where the mean size is within the margin. Agreement between methods doesn't show that they're right.", "quantities": [{"quantity": "the adsorption energy, in eV", "methods_and_checks": ["Plane-wave PAW DFT on slabs in VASP 6.6.1, with no zero-point terms. A learned potential proposed the structures, r²SCAN+rVV10 converged them, and any other method is a single point on those. Where 17 saddles from the same search were set against experiments, mostly for small molecules on silicon and metals, r²SCAN+rVV10's energy from the gas was off by 0.38 eV on average (70% of their mean size), and too low in 16. Against seven measured activation energies of eliminations from silanes, halodisilanes and germanes in the gas, r²SCAN+rVV10 with zero-point terms was off by 0.18 eV on average (8%), and missed our mark on the changes between like reactions (0.28 eV off, or about 100% of their mean size). On those molecules ωB97M-V (7%) and CCSD(T) (5%) met our marks. The highest step of one atom's removal didn't predict the measured activation energies of eight whole etches of Si and SiO₂, and missed our mark. Three of those, all by halogens or their atoms, had a stage for which no path to a stable product was found, and the other five were off by 0.8 eV on average (about 80%). These checks, and any counts of repeated searches, are from calculations in our DFT code, another code. The quickest 26 of 28 steps that were searched afresh in both codes had the same sort of outcome, though in one a search found only a part of the path. Their r²SCAN+rVV10 barriers and other energies differed by a mean 0.018 eV (under 2%), and by at most 0.05 eV but for two reaction energies (0.13 and 0.28 eV), whose searches probably found different products. The other 2 weren't compared. RPBE has no dispersion term, so can put a state that dispersion binds, as it does a large adsorbed molecule, far too high. The methods' agreement is therefore also counted without it."], "members": [{"member": "to *Si (a back bond)", "r²SCAN+rVV10": -0.56, "HSE06-D3(BJ)": -0.53, "rev-vdW-DF2": -0.52, "RPBE": -0.1}, {"member": "to *SiH (a dimer bond)", "r²SCAN+rVV10": -0.55, "HSE06-D3(BJ)": -0.52, "rev-vdW-DF2": -0.52, "RPBE": -0.22}], "agreement": {"margin": 0.03, "all methods but RPBE": {"on_each_member's_sign": {"agree": 2, "disagree": 0}, "on_each_pair's_order": {"agree": 0, "disagree": 0, "too_close_to_tell": 1}}, "all methods": {"on_each_member's_sign": {"agree": 2, "disagree": 0}, "on_each_pair's_order": {"agree": 0, "disagree": 0, "too_close_to_tell": 1}}, "HSE06-D3(BJ) against r²SCAN+rVV10": {"on_each_member's_sign": {"agree": 2, "disagree": 0}, "on_each_pair's_order": {"agree": 0, "disagree": 0, "too_close_to_tell": 1}, "mean_difference": 0.03, "mean_absolute_difference_as_percent_of_the_mean_size": 5.4, "mean_absolute_difference_in_changes_between_members_as_percent_of_their_mean_size": null}, "rev-vdW-DF2 against r²SCAN+rVV10": {"on_each_member's_sign": {"agree": 2, "disagree": 0}, "on_each_pair's_order": {"agree": 0, "disagree": 0, "too_close_to_tell": 1}, "mean_difference": 0.035, "mean_absolute_difference_as_percent_of_the_mean_size": 6.3, "mean_absolute_difference_in_changes_between_members_as_percent_of_their_mean_size": null}, "RPBE against r²SCAN+rVV10": {"on_each_member's_sign": {"agree": 2, "disagree": 0}, "on_each_pair's_order": {"agree": 0, "disagree": 0, "too_close_to_tell": 1}, "mean_difference": 0.395, "mean_absolute_difference_as_percent_of_the_mean_size": 71.2, "mean_absolute_difference_in_changes_between_members_as_percent_of_their_mean_size": null}}}, {"quantity": "the reaction energy, in eV", "methods_and_checks": ["Plane-wave PAW DFT on slabs in VASP 6.6.1, with no zero-point terms. A learned potential proposed the structures, r²SCAN+rVV10 converged them, and any other method is a single point on those. Where 17 saddles from the same search were set against experiments, mostly for small molecules on silicon and metals, r²SCAN+rVV10's energy from the gas was off by 0.38 eV on average (70% of their mean size), and too low in 16. Against seven measured activation energies of eliminations from silanes, halodisilanes and germanes in the gas, r²SCAN+rVV10 with zero-point terms was off by 0.18 eV on average (8%), and missed our mark on the changes between like reactions (0.28 eV off, or about 100% of their mean size). On those molecules ωB97M-V (7%) and CCSD(T) (5%) met our marks. The highest step of one atom's removal didn't predict the measured activation energies of eight whole etches of Si and SiO₂, and missed our mark. Three of those, all by halogens or their atoms, had a stage for which no path to a stable product was found, and the other five were off by 0.8 eV on average (about 80%). These checks, and any counts of repeated searches, are from calculations in our DFT code, another code. The quickest 26 of 28 steps that were searched afresh in both codes had the same sort of outcome, though in one a search found only a part of the path. Their r²SCAN+rVV10 barriers and other energies differed by a mean 0.018 eV (under 2%), and by at most 0.05 eV but for two reaction energies (0.13 and 0.28 eV), whose searches probably found different products. The other 2 weren't compared. RPBE has no dispersion term, so can put a state that dispersion binds, as it does a large adsorbed molecule, far too high. The methods' agreement is therefore also counted without it."], "members": [{"member": "to *Si (a back bond)", "note": "It's to the lowest product found. The first search's product gives -0.44 eV in r²SCAN+rVV10. ", "r²SCAN+rVV10": -0.53, "HSE06-D3(BJ)": -0.33, "rev-vdW-DF2": -0.43, "RPBE": 0.15}, {"member": "to *SiH (a dimer bond)", "r²SCAN+rVV10": -1.05, "HSE06-D3(BJ)": -0.9, "rev-vdW-DF2": -0.9, "RPBE": -0.25}], "agreement": {"margin": 0.03, "all methods but RPBE": {"on_each_member's_sign": {"agree": 2, "disagree": 0}, "on_each_pair's_order": {"agree": 1, "disagree": 0}}, "all methods": {"on_each_member's_sign": {"agree": 1, "disagree": 1}, "on_each_pair's_order": {"agree": 1, "disagree": 0}}, "HSE06-D3(BJ) against r²SCAN+rVV10": {"on_each_member's_sign": {"agree": 2, "disagree": 0}, "on_each_pair's_order": {"agree": 1, "disagree": 0}, "mean_difference": 0.175, "mean_absolute_difference_as_percent_of_the_mean_size": 22.2, "mean_absolute_difference_in_changes_between_members_as_percent_of_their_mean_size": 9.6}, "rev-vdW-DF2 against r²SCAN+rVV10": {"on_each_member's_sign": {"agree": 2, "disagree": 0}, "on_each_pair's_order": {"agree": 1, "disagree": 0}, "mean_difference": 0.125, "mean_absolute_difference_as_percent_of_the_mean_size": 15.8, "mean_absolute_difference_in_changes_between_members_as_percent_of_their_mean_size": 9.6}, "RPBE against r²SCAN+rVV10": {"on_each_member's_sign": {"agree": 1, "disagree": 1}, "on_each_pair's_order": {"agree": 1, "disagree": 0}, "mean_difference": 0.74, "mean_absolute_difference_as_percent_of_the_mean_size": 93.7, "mean_absolute_difference_in_changes_between_members_as_percent_of_their_mean_size": 23.1}}}]}